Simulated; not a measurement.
{"formula": "Sr3GeO5", "space_group": "I4cm", "property": "vacancy", "of": {"defect": "O vacancy", "site": ["O", "8c", 0.1407, 0.6407, 0.8928], "charge": 0}, "method": {"name": "r²SCAN supercell, relaxed in a fixed cell", "program": "dft", "known_error": "In 25 pure metals the vacancy's energy was 0.3 eV from the measured one on average and up to 1.1 eV off, and O's in twelve oxides 0.8 eV and up to 1.9; no alloy or metallic compound was checked, and of magnetic compounds only two oxides, whose O vacancies were 0.3 and 0.9 eV too high."}, "notes": ["It is in a supercell of 90 atoms that repeats every 11.3 Å.", "In the compound the chemical potential of O is at most its element's, and wherever it is lower, the vacancy costs less by as much.", "Only the neutral defect was calculated, though in a crystal with a gap a charged one may cost less.", "An element's sites are numbered in the order in which the structure lists them.", "The remaining notes are on the crystal's structure and ground state.", "The gap in r²SCAN is typically 20 to 30% too narrow, by our tests."], "caution": "The crystal's structure or ground state is in some doubt; see the notes after the results.", "structure": {"cell": {"a": 6.878, "c": 11.27}, "sites": [["Sr", "4a", 0, 0, 0], ["Sr", "8c", 0.1804, 0.6804, 0.2411], ["Ge", "4b", 0.5, 0, 0.4899], ["O", "4a", 0, 0, 0.2303], ["O", "8c", 0.1406, 0.6406, 0.5869], ["O", "8c", 0.1407, 0.6407, 0.8928]], "relaxed_in": "r²SCAN", "starting_structure": "a calculated one from the Materials Project"}, "values": {"formation_energy_with_its_atom_put_in_its_element_eV": 4.01, "the_same_with_no_atom_moved_eV": 4.88, "element_as": "O₂ molecules", "change_of_net_moment_muB": 0.0}, "ground_state": {"method": "r²SCAN", "program": "dft", "energy_above_hull_meV_per_atom": 24, "magnetic_order": "none"}, "notes_on_the_results": {"notes": ["Of the sites that DFT relaxed, the cheapest is O3.", "Relaxing moves the nearest atom, Ge, by 0.29 Å inwards. The distances that shorten by 0.4 Å or more, to under 3.6 Å, are 4 O–Sr from 3.04 to 2.52 Å.", "The crystal's gap in r²SCAN is 3.48 eV, and the vacancy leaves no level deep in it, and no free electrons or holes. Its filled levels lie up to about 0.3 eV above the valence band, so any electrons that it frees lie there or lower.", "The vacancy is set against the supercell relaxed without it, which lies 0.09 eV under the undistorted crystal. One Sr lies 7.5 Å away, about as far as the supercell reaches, yet its bond to one O, which is 5.1 Å from the defect, goes from 2.88 to 3.02 Å. So the distortion may be that of the defect and its copies together, and a lone one's may differ. A learned potential (PET-OMat) gave DFT its first guesses, and found no other low minimum by pushing the atoms around this vacancy. From the undistorted crystal, DFT reached the same energy. Also relaxed: O2 from its first guess, 0.01 eV higher (its largest move is O's 0.42 Å and its shortest new contact is O–Sr at 2.52 Å); O2 from the undistorted crystal, 0.04 eV higher (its largest move is O's 0.38 Å and its shortest new contact is O–Sr at 2.51 Å); O1, 2.56 eV higher (its largest move is Sr's 0.35 Å, its shortest new contact is O–Sr at 2.55 Å and its highest filled level lies about 3.1 eV above the valence band).", "The remaining notes are on the crystal's structure and ground state.", "Another structure of this formula, one from the Materials Project in space group P4/ncc, lies 18 meV per atom below the crystal."]}, "run_times": {"this_property": ["The learned potential PET-OMat, relaxations of a supercell with a vacancy (89 atoms, 3 defect positions): 1.9 min on 16 vCPUs (AMD EPYC).", "r²SCAN relaxation in a fixed cell, 4 runs (4 k-points): from 20 s (90 atoms, 5 steps) to 56 s (89 atoms, 7 steps) on 16 vCPUs, summing to 2.4 min.", "r²SCAN relaxation in a fixed cell (89 atoms, 4 k-points, 6 steps): 48 s on 4 vCPUs (Intel Xeon 6975P-C).", "r²SCAN relaxation in a fixed cell, 2 runs (89 atoms, 4 k-points): 6 s (9 steps) and 6 s (10 steps) on one H100 GPU.", "r²SCAN single point, 13 runs: from 20 s (89 atoms, 4 k-points, spin-polarised) to 2.9 min (89 atoms, 3×3×3 k-mesh) on 16 vCPUs, summing to 17 min.", "r²SCAN single point, 5 runs (89 atoms, 4 k-points): from 33 s to 2.4 min (spin-polarised) on 4 vCPUs, summing to 7.2 min.", "r²SCAN single point (89 atoms, 4 k-points, spin-polarised): 4 s on one H100 GPU.", "r²SCAN single point, 2 runs (18 atoms): 6 s (20 k-points) and 17 s (135 k-points) on 4 vCPUs (AMD EPYC 9R45).", "Together these used 6.2 vCPU-hours and 16 s of an H100.", "Its runs, timed or not, include those on the perfect crystal, but not any shared ones behind its element's energy."]}}